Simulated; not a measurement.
{"material": "amorphous C₆₃H₂₆B₁₁ at 1.626 g/cm³", "nominal_atomic_percent": {"B": 11.0, "C": 63.0, "H": 26.0}, "how_its_cells_were_made": "Learned potentials (NEPs) cooled 6 melts of about 119 atoms (starting temperature 4000 K) at 8.8 K/ps, at the stated density. Of several coolings of each, the amorphous one of lowest energy was annealed by the learned potential PET-MAD. The amorphous ones were 1 from NEP89. VASP, in r²SCAN+rVV10 without spin, then relaxed each glass's atoms at 0 K. Springs hindered gas molecules from forming while it was hot. The density is an input. So fast a quench leaves far more dangling bonds than a real film has, and the composition may really crystallise or unmix.", "remarks": ["Some of these results are doubtful; see the notes after them."], "cell": "Number 1 of 1. One cell's values scatter about the glass's.", "atoms_in_the_cell": {"B": 13, "C": 75, "H": 31}, "structure": {"method": "A learned potential's quench, last relaxed in r²SCAN+rVV10 by our DFT code.", "cubic_cell_side_angstrom": 10.308, "positions_angstrom": {"B": [[9.81, 6.26, 7.2], [5.5, 1.24, 1.08], [1.93, 3.82, 0.76], [5.84, 6.85, 6.94], [8.89, 0.76, 5.72], [3.18, 7.63, 5.86], [2.52, 9.72, 3.01], [5.77, 4.16, 0.07], [3.24, 0.98, 7.62], [9.66, 3.07, 4.02], [8.69, 3.42, 9.54], [7.46, 9.37, 4.3], [9.13, 4.65, 2.16]], "C": [[4.46, 8.42, 5.38], [7.4, 6.57, 1.63], [9.02, 3.05, 1.64], [5.88, 4.29, 4.68], [1.41, 7.65, 1.69], [5.79, 7.93, 5.86], [3.31, 6.65, 7.0], [3.03, 10.28, 4.4], [1.73, 8.22, 0.41], [1.99, 5.45, 8.67], [2.7, 0.32, 1.72], [6.99, 4.12, 0.99], [2.02, 1.82, 7.14], [3.1, 1.76, 1.64], [0.06, 2.76, 5.31], [10.21, 1.55, 5.98], [2.84, 10.01, 8.48], [0.89, 8.79, 9.73], [5.96, 1.13, 6.82], [8.88, 9.44, 9.2], [6.94, 0.34, 7.53], [0.52, 6.53, 3.53], [2.09, 6.15, 7.43], [7.56, 7.26, 2.82], [9.29, 10.13, 8.03], [7.17, 5.31, 8.45], [7.04, 8.42, 5.46], [0.69, 5.16, 5.57], [4.58, 5.38, 8.62], [7.18, 6.29, 7.42], [8.25, 7.81, 5.91], [0.91, 3.78, 5.86], [0.56, 6.52, 2.04], [4.32, 2.22, 1.13], [8.54, 1.0, 3.06], [9.85, 3.22, 0.27], [7.72, 5.18, 1.57], [1.6, 7.61, 5.5], [4.33, 9.6, 4.73], [8.4, 6.76, 6.82], [4.41, 3.51, 0.49], [7.69, 0.56, 1.94], [1.87, 8.3, 2.91], [4.56, 6.29, 7.55], [6.57, 10.06, 8.76], [4.62, 1.41, 6.99], [9.81, 8.75, 9.97], [6.98, 7.38, 0.44], [2.13, 3.2, 6.52], [9.25, 2.18, 2.86], [0.68, 5.07, 9.21], [8.48, 4.8, 8.88], [1.36, 7.54, 4.02], [4.56, 4.61, 3.99], [0.8, 1.16, 7.04], [8.31, 0.32, 7.12], [7.49, 9.49, 9.58], [7.6, 2.87, 1.28], [1.37, 9.69, 8.68], [0.99, 6.39, 6.43], [7.42, 8.64, 2.95], [7.41, 9.45, 1.77], [3.24, 4.15, 0.05], [9.39, 4.57, 3.73], [7.21, 8.84, 0.56], [3.29, 5.05, 9.26], [0.05, 5.36, 1.42], [6.99, 1.58, 1.27], [0.54, 4.46, 0.3], [9.77, 5.34, 8.48], [2.04, 2.75, 1.92], [5.88, 4.91, 9.08], [0.42, 0.04, 7.89], [0.06, 5.47, 4.31], [8.26, 0.37, 4.35]], "H": [[8.1, 2.47, 9.1], [3.34, 9.11, 8.07], [2.29, 10.09, 5.18], [5.53, 10.12, 9.07], [9.48, 8.2, 0.53], [5.73, 3.93, 5.7], [3.19, 1.05, 4.34], [1.12, 2.29, 2.27], [3.41, 10.05, 1.12], [7.5, 7.03, 9.86], [6.44, 3.54, 4.12], [1.17, 8.54, 5.91], [3.32, 10.11, 9.47], [7.77, 6.68, 3.72], [5.24, 0.08, 1.09], [8.47, 4.7, 4.34], [0.09, 2.29, 0.05], [5.22, 10.17, 4.46], [2.86, 3.14, 5.69], [3.96, 5.31, 4.57], [4.39, 2.22, 6.29], [2.4, 3.42, 2.74], [9.17, 8.2, 5.48], [6.43, 1.69, 6.0], [4.71, 5.03, 3.0], [3.97, 3.69, 3.87], [6.49, 5.19, 4.76], [5.92, 7.19, 0.18], [1.74, 0.26, 1.18], [2.78, 8.48, 0.31], [2.63, 3.86, 7.22]]}}, "density": {"method": "It's an input.", "g_per_cm3": 1.63}, "pressure": {"method": "The static pressure at that density, in r²SCAN+rVV10 by our DFT code.", "known_error": "It was within 1.5 GPa of VASP's in 19 films. It depends on the quench, and isn't a prediction of a deposited film's stress.", "gpa": -2.1}, "thermal_conductivity": {"method": "Calculated by the harmonic theory of Allen and Feldman, in r²SCAN+rVV10 without spin, by our plane-wave PAW DFT code. That relaxed the cell's atoms again at its volume, to 0.003 eV/Å, and found its force constants by perturbation theory, at 500 eV and the k-point (¼, ¼, ¼). They were interpolated to 4×4×4 wavevectors. The long-ranged forces of the Born charges are left out in this cell, where the filled and empty levels at that k-point, which may be a defect's, lie within 0.5 eV, and the levels there are smeared by 0.05 eV. A mode's diffusivity sums its couplings to the others by the heat flux, and we gave that sum's delta function a Gaussian's standard deviation of 2.5 meV, which is four spacings of the lower half of the modes. The modes have Bose–Einstein statistics, and the structure is frozen at every temperature. Anharmonicity, the long free paths of sound waves, any electrons' heat and a film's interfaces are left out.", "known_error": "It failed its check, and can read far too low. For 17 films of silicon nitride, silicon and carbon at room temperature, it gave a median 0.7 of the measured value, and 0.4 to 1.0 for eight in ten. It told them apart no better than one constant does. Hydrogenated silicon came out at a third of the measured value, and a bulk diamond-like carbon at under a tenth. Three carbon films read 0.8 to 1.5 at room temperature, and 0.4 to 0.9 at 100 K.", "cautions": ["Some of these results are doubtful; see the notes after them."], "at_300_k_w_per_m_k": 1.27, "along_x_y_and_z_at_300_k_w_per_m_k": [1.52, 1.07, 1.23], "by_temperature_w_per_m_k": {"100 K": 0.383, "150 K": 0.632, "200 K": 0.873, "250 K": 1.09, "300 K": 1.27, "400 K": 1.55, "500 K": 1.73, "600 K": 1.86}, "notes_on_the_results": {"cautions": ["In this cell, halving or doubling the Gaussian changes the value at 100 K by 12%."]}}, "notes_on_the_results": {"remarks": ["5 of the 6 melts ended with crystallites or stacked layers, and are left out.", "The cells together hold free molecules, which a real film might lose: 1 C2H6."]}, "run_times": ["r²SCAN+rVV10 relaxation, perturbation theory and Allen–Feldman sums in our DFT code (119 atoms): 507 s on 16 vCPUs (AMD EPYC)."]}